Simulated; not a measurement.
{"formula": "C20H10F2N2O2", "space_group": "P-1", "property": "spin–orbit splittings at the band edges", "method": {"name": "r²SCAN with spin–orbit coupling", "program": "dft", "known_error": "In our tests on 11 semiconductors with no atom heavier than tellurium, r²SCAN's split-off energies were typically 5% under the measured ones (in Carrier and Wei, arXiv:cond-mat/0403409), while its gaps are usually too narrow, and its spin splittings have had only one test against measurement (Sakano et al., arXiv:1205.3005)."}, "notes": ["The bands, and so the gap, were made self-consistent with spin–orbit coupling, with no atom moved.", "The crystal has an inversion, which with time reversal keeps every level twofold, so no band's spins are split.", "Coordinates of k are in the reciprocal axes of the conventional cell.", "The remaining notes are on the crystal's structure and ground state.", "In a crystal of molecules, the gap in r²SCAN+rVV10 was typically 35 to 45% narrower than by G₀W₀ in our tests."], "structure": {"cell": {"a": 6.849, "b": 7.443, "c": 8.296, "alpha": 108.5, "beta": 93.32, "gamma": 111.17}, "sites": [["C", "2i", 0.0596, 0.1546, 0.4293], ["C", "2i", 0.1539, 0.9564, 0.5742], ["C", "2i", 0.2147, 0.1098, 0.5039], ["C", "2i", 0.2203, 0.8485, 0.0526], ["C", "2i", 0.2322, 0.9234, 0.9203], ["C", "2i", 0.2595, 0.5975, 0.1671], ["C", "2i", 0.262, 0.6718, 0.029], ["C", "2i", 0.2844, 0.8288, 0.7645], ["C", "2i", 0.3116, 0.5728, 0.873], ["C", "2i", 0.3233, 0.6523, 0.7423], ["H", "2i", 0.106, 0.2756, 0.3756], ["H", "2i", 0.1834, 0.9278, 0.1728], ["H", "2i", 0.3405, 0.4346, 0.8548], ["H", "2i", 0.3829, 0.1936, 0.5095], ["H", "2i", 0.3623, 0.5795, 0.6207], ["O", "2i", 0.316, 0.9148, 0.6409], ["N", "2i", 0.263, 0.5391, 0.2805], ["F", "2i", 0.2003, 0.0967, 0.9431]], "relaxed_in": "r²SCAN+rVV10", "starting_structure": "a measured one from the Crystallography Open Database"}, "values": {"r²SCAN_gap_without_the_coupling_eV": 2.96, "r²SCAN_gap_with_the_coupling_eV": 2.96, "valence_top_at": "near k = (0.08, −0.19, 0.38)", "conduction_bottom_at": "zone-boundary point k = (0, 0.5, 0)", "valence_spin_splitting_meV": 0, "valence_spin_splitting_coefficient_α_eV_Å": 0, "conduction_spin_splitting_meV": 0, "conduction_spin_splitting_coefficient_α_eV_Å": 0}, "ground_state": {"method": "r²SCAN+rVV10", "program": "dft", "energy_above_hull_meV_per_atom": 369, "magnetic_order": "none"}, "notes_on_the_results": {"notes": ["Without the coupling, neither edge is a threefold level that lies clear of the other bands, so no split-off energy is given.", "The remaining notes are on the crystal's structure and ground state.", "Its volume ends 7% smaller than in the measured structure from which it began. The calculation leaves out thermal and zero-point expansion."]}, "run_times": {"this_property": ["r²SCAN single point, 2 runs (36 atoms): 6 s (36 k-points) and 13 s (120 k-points) on 16 vCPUs (AMD EPYC).", "r²SCAN single point with band energies, 3 runs (36 atoms, 36 k-points): from 14 s (bands at 125 k-points) to 16 s (bands at 106 k-points) on 16 vCPUs (AMD EPYC), summing to 44 s.", "r²SCAN+SOC single point with band energies (36 atoms, 36 k-points, with a search for the band edges over many further k-points): 32 s on 16 vCPUs (AMD EPYC).", "Together these used 25 vCPU-minutes."]}}